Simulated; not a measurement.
{"formula": "CaCuN", "space_group": "P4_2/mmc", "property": "point defect", "of": {"defect": "C on N's site"}, "method": {"name": "HSE06 supercell at one k-point, with the atoms held where r²SCAN left them after a search in PBEsol, and corrected for its size", "program": "VASP 6.6.1, with our DFT code for the band gap and the permittivities, and pydefect 0.10.1 for the correction"}, "notes": ["Charges from +1 to −1 were calculated, in a supercell of 48 atoms whose images lie 10.0 Å apart. There, at one mean-value k-point, away from Γ, VASP relaxed eight defect structures with PBEsol, and then, with r²SCAN, the best at each charge that the defect held. A relaxation stops, often at its first step in the second functional, once it is predicted to gain under 4 meV more in the first or 8 meV in the second, and that gain is counted. One that runs out of steps may have up to 50 meV left. The size correction (after Kumagai and Oba) uses a static permittivity of 12.2 to 17.6 by axis, from our DFT code's perturbation theory with r²SCAN. That functional gives this crystal a direct gap of only 0.51 eV, so the permittivity is a rough one, from a coarse k-mesh that avoids the points of high symmetry.", "Each charge's spin was chosen at a k-point that splits degenerate levels, and in PBEsol unless another came close there, so a higher one may be the true one. Only the nearest neighbours are listed, so longer bonds may be left out."], "caution": "Some of these results are doubtful; see the notes after them.", "structure": {"cell": {"a": 3.667, "c": 6.755}, "sites": [["Ca", "2e", 0, 0, 0.25], ["Cu", "2b", 0.5, 0.5, 0], ["N", "2c", 0, 0.5, 0]], "relaxed_in": "r²SCAN", "starting_structure": "a calculated one from the Alexandria database"}, "values": {"host_band_gap_eV": 1.38, "stable_charges": null, "transition_levels": [{"charges": "+1/-1", "above_valence_band_eV": null, "below_conduction_band_eV": null}]}, "ground_state": {"method": "r²SCAN", "program": "our DFT code", "energy_above_hull_meV_per_atom": 0, "magnetic_order": "none"}, "notes_on_the_results": {"notes": ["VASP then ran HSE06 on two of the defect's structures and on the perfect cell, with the atoms held. Those are the states that were stable in r²SCAN or might become so, and the hybrid hasn't tested any other charge. The valence-band top is the perfect cell's highest level, moved by r²SCAN's step from its k-point to the true top, and the gap of 1.4 eV is HSE06's by our DFT code.", "As the Fermi level rises through the gap, the defect's charge seems to go from +1 to −1. (+1/−1) isn't settled: at a charge of 0, the search for a trapped hole found only one that has at most a quarter of its orbital on any one atom, and whose depth this method can't give. Such a carrier can still be a small polaron that one atom shares with its neighbours. By r²SCAN or r²SCAN+rVV10, with the self-interaction taken out, most that we examined had over two thirds of their orbital on seven atoms. Whatever that state's energy, the charges +1 and −1 cross 0.69 eV above the valence-band top and 0.70 eV below the conduction-band bottom, so the acceptor level is at least that deep. The charge of +1 may not be stable at all, since the state at a charge of 0 may lie lower.", "Counting from the valence-band top, the study from r²SCAN's energies, in the same gap, has (+1/−1) unsettled at 0.87 eV.", "At a charge of −1, it has 2 Cu at 1.83 Å and 4 Ca at 2.54 Å, where N had 2 Cu at 1.83 Å and 4 Ca at 2.49 Å. At a charge of +1, with two unpaired electrons and 37% of the atoms' spin on one C, it has 2 Cu at 1.82 Å and 4 Ca at 2.59 Å, where N had 2 Cu at 1.83 Å and 4 Ca at 2.49 Å.", "The remaining notes are on the crystal's structure and ground state.", "In r²SCAN, a gap as narrow as this crystal's is often half the real one, or less."], "on_the_method": {"known_error": "Only two deep acceptors' levels were checked, which were 0.06 and 0.13 eV deeper than measured."}}, "run_times": {"this_property": ["Our DFT code, r²SCAN single point (6 atoms, 100 k-points): 5 s on 4 vCPUs (Intel Xeon).", "Our DFT code, HSE06 single point with band energies (6 atoms, 216 k-points, bands at 2 k-points): 54 s on 16 vCPUs (Intel Xeon).", "Our DFT code, r²SCAN single point with band energies (6 atoms, 216 k-points, bands at 4 k-points): 5 s on 4 vCPUs (Intel Xeon).", "Our DFT code, r²SCAN DFPT permittivity and Born charges with their ground state (6 atoms, 108 k-points): 2.1 min on 4 vCPUs (Intel Xeon).", "Our DFT code, r²SCAN DFPT Γ-point phonons with their ground state (6 atoms, 108 k-points): 4.4 min on 4 vCPUs (Intel Xeon).", "pydefect, finite-size charge corrections, 13 runs: 1 to 3 s each on 4 vCPUs (AMD EPYC), summing to 24 s.", "Its runs, timed or not, include those on the perfect crystal, and the semilocal search for the defect's structures."]}}